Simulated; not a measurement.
{"formula": "MgCd4S5", "space_group": "I-4", "property": "point defect", "of": {"defect": "Ce on Cd's site"}, "method": {"name": "HSE06 supercell at one k-point, with the atoms held where r²SCAN+rVV10 left them after a search in PBEsol, and corrected for its size", "program": "VASP 6.6.1, with our DFT code for the band gap and the permittivities, and pydefect 0.10.1 for the correction", "known_error": "Levels of a 4f shell weren't checked against measurement, but in r²SCAN Eu's lay 1.1 and 2.9 eV nearer the valence band, in two crystals, than an empirical model of spectra puts them."}, "notes": ["Charges from +2 to −2 were calculated, in a supercell of 50 atoms whose images lie 10.9 Å apart. There, at one mean-value k-point, away from Γ, VASP relaxed 15 defect structures with PBEsol, and then, with r²SCAN+rVV10, the best at each charge that the defect held. A relaxation stops, often at its first step in the second functional, once it is predicted to gain under 4 meV more in the first or 8 meV in the second, and that gain is counted. One that runs out of steps may have up to 50 meV left. The size correction (after Kumagai and Oba) uses a static permittivity of 8.2.", "VASP then ran HSE06 on four of the defect's structures and on the perfect cell, with the atoms held. Those are the states that were stable in r²SCAN or might become so, with any other spin that lay lowest in PBEsol but that neither of the two could hold, and the hybrid hasn't tested any other charge. The valence-band top is the perfect cell's highest level, moved by r²SCAN's step from its k-point to the true top, and the gap of 2.6 eV is HSE06's by our DFT code.", "Only the nearest neighbours are listed, so longer bonds may be left out.", "The remaining notes are on the crystal's structure and ground state.", "The gap in r²SCAN+rVV10 is typically 20 to 30% too narrow, by our tests."], "caution": "Some of these results are doubtful; see the notes after them.", "structure": {"cell": {"a": 9.181, "c": 5.81}, "sites": [["Mg", "2a", 0, 0, 0], ["Cd", "8g", 0.1005, 0.2981, 0.5008], ["S", "2c", 0, 0.5, 0.25], ["S", "8g", 0.0966, 0.8053, 0.7585]], "relaxed_in": "r²SCAN+rVV10", "starting_structure": "a calculated one, made by putting other elements into a structure from the Materials Project or the Crystallography Open Database and relaxing it with the learned potential PET-OMat"}, "values": {"host_band_gap_eV": 2.58, "stable_charges": [1, 0], "further_charges_may_be_stable": true, "transition_levels": [{"charges": "+1/0", "above_valence_band_eV": null, "below_conduction_band_eV": null}]}, "ground_state": {"method": "r²SCAN+rVV10", "program": "our DFT code", "energy_above_hull_meV_per_atom": 14, "magnetic_order": "none"}, "notes_on_the_results": {"notes": ["As the Fermi level rises through the gap, the defect's charge goes from +1 to 0. (+1/0) isn't settled: at a charge of 0, a further electron may well be held like the one before it, but this method can't show by how much. It isn't known whether the defect can turn negative.", "Counting from the valence-band top, the study from r²SCAN+rVV10's energies, in the same gap, has (+2/+1) at 0.10 eV; (+1/0) not settled.", "At a charge of +1, with one unpaired electron and 97% of the atoms' spin on one Ce, it has 4 S at 2.69 Å, where Cd had 4 S at 2.53 Å.", "In HSE06 some of the charge is in a band at a charge of 0 and −2, so those are left out.", "At a charge of +2 at least one starting structure didn't settle, or rearranged the whole cell, and is left out. Where Ce has a partly filled d or f shell, its levels are less sure, since its structures and spins come from semilocal functionals, and a hybrid too can misplace such a shell. Spin–orbit coupling is left out, though it is strong in the f shell of Ce.", "These further numbers aren't settled. A state at a charge of 0 isn't counted, since some of the charge is in a band. If it is counted, then by HSE06's own states, at +2, +1, 0 and −2, (+1/0) lies 0.50 eV inside the conduction band. The energy of so spread an electron depends on the cell. At its one k-point, the perfect crystal's lowest empty level lies 0.85 eV above the conduction-band bottom, and the electron gains up to 0.11 eV by exchange with itself.", "HSE06 often makes so wide a gap too narrow, by a few tenths of an eV or, in the widest, by over 2 eV, so levels may lie further from one edge or both than is given, and one just inside the true gap may be missed."]}, "run_times": {"this_property": ["Our DFT code, r²SCAN single point, 2 runs (10 atoms): 8 s (45 k-points) and 16 s (160 k-points) on 4 vCPUs (AMD EPYC).", "Our DFT code, r²SCAN single point with band energies, 2 runs (10 atoms, 45 k-points): 8 s (bands at 3 k-points) and 15 s (bands at 42 k-points) on 4 vCPUs (AMD EPYC).", "Our DFT code, HSE06 single point (10 atoms, 45 k-points): 36 s on 16 vCPUs (AMD EPYC).", "Our DFT code, r²SCAN single point with band energies (10 atoms, 5×5×5 k-mesh, bands at 4 k-points): 12 s on 4 vCPUs (AMD EPYC).", "Our DFT code, r²SCAN DFPT Γ-point phonons, permittivity and Born charges with their ground state (10 atoms, 81 k-points, further k-points of its own for the field's response): 50 s on 16 vCPUs (AMD EPYC).", "pydefect, finite-size charge corrections, 17 runs: 2 to 3 s each on 4 vCPUs, summing to 38 s.", "Its runs, timed or not, include those on the perfect crystal, and the semilocal search for the defect's structures."]}}